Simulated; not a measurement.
{"formula": "Ca7Mg", "space_group": "I4/mmm", "property": "relaxed structure and formation energy", "method": {"name": "r²SCAN", "program": "dft", "known_error": "On alloys and other crystals with few anions or none in our tests, it missed measured formation enthalpies by 0.05 eV per atom and volumes by 1.5% on average. Its competing phases and elements may have used any of our builds. Put on one zero, their energies agreed within 0.13 meV per atom in nine of ten, but about one magnetic run in fifty ended in another state."}, "notes": ["A learned potential took the relaxation's first steps, and DFT finished it. No distortion of lower symmetry was looked for, except any that an order of spins or orbitals brings, so the crystal may be unstable against one.", "The hull is built from a list of measured and predicted phases of these elements, in the same method. Most of those were relaxed by a learned potential and then loosely by DFT, which in a few left the potential's cell as it was.", "The states at the Fermi level are averaged over about 0.1 eV.", "A label such as Ca1 counts that element's sites, in the structure's order.", "The formation energy is relative to fcc Ca and hcp Mg.", "Our list of phases has no other structure of this formula, so none was compared."], "values": {"formation_energy_eV_per_atom": 0.002, "energy_above_hull_meV_per_atom": 27, "cohesive_energy_eV_per_atom": 2.03, "band_gap_eV": 0.0, "states_at_fermi_level_per_eV_per_atom": 1.08, "unenhanced_sommerfeld_coefficient_mJ_per_K2_per_mol_of_atoms": 2.55, "density_g_per_cm3": 1.59, "volume_Å3_per_atom": 39.88, "magnetic_order": "none", "dimensions_of_bonding": 3, "is_polar": false, "nearest_neighbours_Å": {"Ca–Ca": 3.71, "Ca–Mg": 3.71}, "neighbours": {"Ca1": "8 Ca at 3.71 Å and 4 Mg at 3.84 Å [cuboctahedron]", "Ca2": "12 Ca (4 at 3.84, 4 at 3.92 and 4 at 3.99 Å) [cuboctahedron]", "Ca3": "10 Ca at 3.71 to 3.99 Å and 2 Mg at 3.71 Å [cuboctahedron]", "Mg": "12 Ca (8 at 3.71 and 4 at 3.84 Å) [cuboctahedron]"}, "lowest_mixture_of_other_formulas": [{"formula": "Ca", "share_of_atoms": 0.812}, {"formula": "CaMg2", "space_group": "P6_3/mmc", "share_of_atoms": 0.188, "formation_energy_eV_per_atom": -0.131, "structure_is_from": "the Materials Project"}], "energy_above_that_mixture_meV_per_atom": 27}, "structure": {"cell": {"a": 5.435, "c": 21.6}, "sites": [["Ca", "2a", 0, 0, 0], ["Ca", "4e", 0, 0, 0.2478], ["Ca", "8g", 0, 0.5, 0.1172], ["Mg", "2b", 0, 0, 0.5]], "relaxed_in": "r²SCAN", "before_relaxation": {"source": "a calculated one from the Alexandria database", "space_group": "I4/mmm", "cell": {"a": 5.395, "c": 21.471}, "sites": [["Ca", "2a", 0, 0, 0], ["Ca", "4e", 0, 0, 0.2481], ["Ca", "8g", 0, 0.5, 0.1178], ["Mg", "2b", 0, 0, 0.5]]}}, "notes_on_the_results": {"notes": ["The relaxed crystal is itself among the listed phases, one from Alexandria.", "No lower state came from starting with parallel or opposed spins."]}, "run_times": {"relaxation_and_ground_state": ["The learned potential PET-MAD, first guess at the structure, which DFT may not use (8 atoms): 18 s on 4 vCPUs (AMD EPYC).", "r²SCAN single point, 9 runs (8 atoms): from 10 s (100 k-points, light settings) to 38 s (100 k-points, spin-polarised, light settings) on 4 vCPUs (AMD EPYC), summing to 3.0 min.", "r²SCAN relaxation, 2 runs (8 atoms): 8 s (147 k-points, 6 steps) and 15 s (392 k-points, 5 steps) on 16 vCPUs (AMD EPYC).", "r²SCAN single point with band energies (8 atoms, 147 k-points, bands at 92 k-points): 9 s on 16 vCPUs (AMD EPYC).", "Together these used 22 vCPU-minutes."]}}